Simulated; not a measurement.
{"formula": "MgAu2Al", "space_group": "P4/mmm", "property": "orbital make-up of the electronic states", "method": {"name": "r²SCAN, with Löwdin's projections of the states", "program": "our DFT code", "known_error": "In our tests on 61 crystals, our DFT code and VASP agreed within 0.05 eV on a centre and 1 point on a share nine times in ten, but another choice of orbitals often changes a share by 10 to 60% of itself, and typically moves a centre by 0.1 eV, or by 0.3 for an early metal's d and 0.7 for a metal's p."}, "notes": ["Our DFT code projects the states on free atoms' orbitals, made orthogonal by Löwdin's method, and our own script averages over energy, so counts and shares are approximate.", "A shell's centre is the mean energy of the middle 80% of its filled states, over all its element's atoms, and its marks are the means around their 10% and 90% points. Its count includes its share of the bonds, so a formally empty shell has one too.", "Energies are from the Fermi level, and states are counted down to −12 eV, or −17 for Al 3p. A shell may have gaps between its marks, so its centre is a mean and needn't be a level. Weight in a distant band can pull a mark far out, and the centre too.", "Densities of states are of both spins, and are converged to about 5%, except beside narrow peaks and in dips. Those at the Fermi level are averaged over about 0.1 eV, so beside a steep edge they take in its tail.", "These states are calculated without spin–orbit coupling, which would split Au 5d."], "caution": "Some of these results are doubtful; see the notes after them.", "values": {"filled_shells": {"Au 5d": {"electrons_per_atom": 9.7, "centre_eV": -5.61, "lower_mark_eV": -6.9, "upper_mark_eV": -4.1}, "Al 3p": {"electrons_per_atom": 2.7, "centre_eV": -4.42, "lower_mark_eV": -8.1, "upper_mark_eV": -0.8}}, "states_at_the_fermi_level_per_eV_per_atom": 0.25, "mean_states_per_eV_per_atom_in_ranges_from_the_fermi_level": {"−1.5 to 0 eV": 0.25, "−0.3 to 0 eV": 0.25, "0 to 0.3 eV": 0.25, "0 to 1.5 eV": 0.27}, "shares_at_the_fermi_level_percent": {"Al 3p": 30, "Au 5d": 12, "the rest": 59}, "states_at_the_fermi_level_per_eV_per_atom_of_its_element": {"Au 5d": 0.058, "Al 3p": 0.3}}, "structure": {"cell": {"a": 4.501, "c": 3.283}, "sites": [["Mg", "1a", 0, 0, 0], ["Au", "2e", 0, 0.5, 0.5], ["Al", "1c", 0.5, 0.5, 0]], "relaxed_in": "r²SCAN", "starting_structure": "a calculated one from the Alexandria database"}, "ground_state": {"method": "r²SCAN", "program": "our DFT code", "energy_above_hull_meV_per_atom": 57, "magnetic_order": "none"}, "notes_on_the_results": {"notes": ["Within 1.5 eV of the Fermi level the density of states, per eV and atom and averaged over about 0.1 eV, is highest (0.31) at +1.25 eV. Within 1.5 eV of the Fermi level it is lowest (0.25) at −0.65 eV.", "The rest of the states lies in shells that aren't named, such as most elements' outer s, or in no orbital, as between the atoms. At the Fermi level it is so large that the named shells are a poor description. Most metals' empty p shells aren't projected on, so their neighbours' counts and shares take in part of that weight.", "The remaining notes are on the crystal's structure and ground state.", "The crystal lies 57 meV per atom above another structure of this formula, one built by analogy with a form of MgAu₂Ga, in space group P6_3/mmc."]}, "run_times": {"this_property": ["Our DFT code, r²SCAN single point with density of states (4 atoms, 704 k-points, 4,500-point k-mesh for the density of states): 18 s on 4 vCPUs (AMD EPYC)."]}}